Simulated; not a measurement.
{"formula": "K3LuAs2", "space_group": "Ibam", "property": "refractive index and optical absorption", "method": {"name": "r²SCAN+rVV10 by independent particles, moved to HSE06's gap, without excitons, local fields, phonons or spin–orbit coupling", "program": "dft", "known_error": "In our tests on 54 crystals with direct gaps over 1.2 eV, it missed the refractive index measured below the gap by 3% on average, while Abbe numbers were about a quarter too high, and absorption near the edge was often only half the measured."}, "notes": ["The onsets share the error of HSE06's gap. In our tests on 150 semiconductors to which it gave 1 to 4 eV, HSE06 missed the measured gap by 0.3 eV on average, and was up to about 1 eV too narrow in ionic ones.", "The remaining notes are on the crystal's structure and ground state.", "The gap in r²SCAN+rVV10 is typically 20 to 30% too narrow, by our tests."], "caution": "Some of these results are doubtful; see the notes after them.", "values": {"refractive_index_at_long_wavelengths": 2.33, "electronic_permittivity": 5.45, "refractive_index_at_589_nm": 2.71, "refractive_index_at_589_nm_by_polarisation": {"along a": 2.62, "along b": 2.68, "along c": 2.82}, "birefringence_at_long_wavelengths": 0.128, "birefringence_at_589_nm": 0.197, "abbe_number": null, "onset_of_direct_absorption_at_1_per_μm_eV": 2.35, "onset_above_band_gap_eV": 0.84, "onset_of_direct_absorption_at_10_per_μm_eV": 2.65, "direct_absorption_at_589_nm_per_μm": 0.036, "efficiency_of_an_ideal_solar_cell_0.5_μm_thick_by_direct_absorption_percent": 9.8}, "structure": {"cell": {"a": 7.851, "b": 15.133, "c": 7.012}, "sites": [["K", "4a", 0, 0, 0.25], ["K", "8j", 0.2106, 0.3102, 0], ["Lu", "4b", 0.5, 0, 0.25], ["As", "8j", 0.1936, 0.5989, 0]], "relaxed_in": "r²SCAN+rVV10", "starting_structure": "a guess, made by putting other elements into another crystal's structure, and relaxing or resizing it with learned potentials"}, "ground_state": {"method": "r²SCAN+rVV10", "program": "dft", "energy_above_hull_meV_per_atom": 13, "magnetic_order": "none"}, "notes_on_the_results": {"notes": ["Every transition is moved up by 0.26 eV, which makes the least direct gap 1.51 eV, as in HSE06. That is also its band gap.", "The transition across r²SCAN+rVV10's least direct gap, at Γ, is forbidden or nearly so: its Kane energy 2|p|²/m is under 0.01 eV. The first transition at that point whose mean Kane energy is 1 eV or more lies 0.83 eV higher.", "Direct absorption that is under 1 per μm, but can still matter in a thick piece, begins at the least direct gap of 1.51 eV.", "Some polarisation reaches 1 per μm at 2.32 eV, and at 2.44 eV all of them do, a spread of 0.13 eV. By axis, it is first reached at 2.44 eV along a, 2.32 eV along b and 2.35 eV along c.", "Up to 9 eV, the mean ε₂, smoothed by 0.1 eV, has peaks of 8.1 at 3.5 eV and 7.0 at 5.1 eV.", "Light of 589 nm lies above the direct gap, so the index there is the real part of a complex one, which we haven't tested and which can change fast with the wavelength. The mean index rises by 0.5591 from 656 to 486 nm, for an Abbe number of 3.1, which doesn't count, since the crystal absorbs at or near those wavelengths.", "Sunlight (AM1.5G) offers 28.7 mA/cm² above the band gap of 1.51 eV, of which a film 500 nm thick on a mirror, with no reflection at its front, absorbs 9.0. With only the radiative loss of a perfect absorber with that gap, a film's efficiency would be 9.8%."]}, "run_times": {"this_property": ["HSE06 single point with band energies (12 atoms, 48 k-points, bands at 1 k-point): 27 s on 16 vCPUs (AMD EPYC).", "r²SCAN+rVV10 single point with independent-particle optics (12 atoms, 48 k-points, 164 bands, k·p interpolation between the k-points): 86 s on 4 vCPUs (AMD EPYC).", "r²SCAN+rVV10 single point with independent-particle optics (12 atoms, 48 k-points, 1 k-point for the optics, 31 empty bands): 48 s on 4 vCPUs (AMD EPYC).", "Together these used 16 vCPU-minutes."]}}